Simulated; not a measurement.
{"formula": "HfRuB4", "space_group": "Cmmm", "property": "Bader charges", "method": {"name": "r²SCAN, with Bader's analysis of the density", "program": "our DFT code", "known_error": "In our tests on over 100 crystals, our DFT code's and VASP's mean charges of an element differed by 0.01 e in the median, and by about 0.3 e at most, in perchlorates, where our DFT code's match a calculation with all the electrons."}, "notes": ["Sites are numbered by element in the order of the structure's list, and are given only where an element's atoms differ by 0.05 e or more.", "A Bader charge is not an oxidation state: in a salt it's usually smaller, and in an alloy it also counts how the atoms share the space.", "Our own script averages the atoms' charges, and gives any maximum of the density on a bond between two like atoms of a non-metal or metalloid to those atoms.", "Electrons between the atoms, as in an electride, count as an atom's unless the density has a maximum there.", "The values leave out spin–orbit coupling."], "structure": {"cell": {"a": 7.217, "b": 9.145, "c": 3.413}, "sites": [["Hf", "4i", 0, 0.2003, 0], ["Ru", "4g", 0.3091, 0, 0], ["B", "4h", 0.1174, 0, 0.5], ["B", "4j", 0, 0.4055, 0.5], ["B", "8q", 0.2218, 0.3388, 0.5]], "relaxed_in": "r²SCAN", "starting_structure": "a calculated one from the Alexandria database"}, "values": {"mean_charges_e": {"Hf": 1.99, "Ru": -0.08, "B": -0.48}, "charges_of_unlike_sites_e": {"B1": -0.5, "B2": -0.54, "B3": -0.43}, "mean_basin_volumes_Å3": {"Hf": 11.6, "Ru": 13.3, "B": 7.9}}, "ground_state": {"method": "r²SCAN", "program": "our DFT code", "energy_above_hull_meV_per_atom": 79, "magnetic_order": "none"}, "run_times": {"this_property": ["Our DFT code, r²SCAN single point with Bader charges (12 atoms, 784 k-points): 51 s on 4 vCPUs (Intel Xeon)."]}}